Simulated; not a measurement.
{"step": "Si–Si + a free H atom → Si• + H–Si, or a bridge of H", "site": "a vacancy of O", "place": "3.3 Å into the amorphous SiO₂ from interface 1, the Si face, (0001), of 4H-SiC under SiO₂", "stack": "SiO₂ on the polar faces of 4H-SiC (model 4)", "series": ["the step Si–Si + a free H atom → Si• + H–Si, or a bridge of H, at the O vacancy of amorphous SiO₂ in a stack of SiO₂ on the polar faces of 4H-SiC (model 4), by its depth at interface 1, the Si face, (0001), of 4H-SiC under SiO₂"], "model": "The clean cell has 280 atoms and is 11.1 × 11.1 Å in the plane. It repeats 15 Å of 4H-SiC and 11 Å of amorphous SiO₂, with no vacuum. In the plane the 4H-SiC has r²SCAN's lattice constant (a = 3.078 Å). The film is one small, fully bonded network of about 2.3 g/cm³, which stands in for the glass. Interface 1 has 11 Si–O bonds to the film, with one C adatom on a hollow between three Si (the H3 site) and one C atom on a Si site of the top plane. Interface 2 has six C–Si and three C–O bonds to the film. The cell is one of 48 networks that were annealed by switching bonds under a model of springs, with eight H atoms on chosen sorts of site. The learned potential PET-MAD relaxed the lowest, and r²SCAN chose among eight for a low energy, a clean gap, a small field in the channel and a usual density. The cell was aged until 47 anneals and pushes with PET-MAD proposed nothing that r²SCAN put 0.01 eV lower. r²SCAN then relaxed its atoms and its period. A real interface has many local structures, and this is only one.", "method": "Plane-wave PAW DFT in our DFT code, with waves that fade out about a cutoff of 510 eV and end at 561, the one k-point (¼, ¼, ¼) and 0.01 eV of Gaussian smearing. A model of springs sketched routes for this step, with its possible partners and the sides from which they meet. A learned potential followed those, and proposed 3 routes. The meta-GGA r²SCAN took a single point at each one's top, and relaxed the ends of each, with all atoms free in a fixed lattice. It ran a climbing-image nudged elastic band of five inner images on 1 of them. The screened hybrid HSE06 then relaxed that route's ends and band again. The values in the double range-separated hybrid HISS and the long-range corrected hybrid LC-ωPBE are single points on HSE06's structures. The values in r²SCAN+rVV10 and the GGA RPBE are single points on r²SCAN's structures. The periodic images of each stage's fitted dipole are removed by this study's own model of layered dielectrics. Every functional's start, top and end were solved with a search for lower electronic states. This is one step at one site of one model, and another mechanism can be lower. The energies have no vibrations, tunnelling or temperature.", "known_errors": "Against 10 measured activation energies of H₂'s reaction with dangling bonds and of the H's loss, with zero-point terms, HSE06 was 0.35 eV off on average (16% of their size). That missed our marks, but beat predicting no change between like cases. The others' mean misses were: HISS 0.36 eV (17%), r²SCAN 0.39 eV (18%). At the Si and Ge of a channel, its barriers counted from H₂ in the gas were on average 0.33 eV too low (21%), and its energies to free an H atom 0.48 eV too high (18%). Some of the measured barriers count from H₂ dissolved in the oxide, which could move that first error by 0.1 eV (6%) either way. Those are all in Si, SiGe, SiC or SiO₂, and no other material's, passivant's or step's energy was checked. In 162 cases drawn at random, a wider search from another seed found a top over 0.1 eV lower in r²SCAN for 11, by up to 1.05 eV (65% of its barrier). In 124 cases, VASP's r²SCAN barrier on the same structures differed by 0.01 eV on average (0.9%). A site alone was relaxed once from the clean stack's structure, with no search for lower forms. ", "notes": ["In HSE06 and r²SCAN an atom over 5 Å away moves by over 0.4 Å between the ends, so the energies may include a change in the stack itself.", "In HSE06 the start lies under 0.03 eV below the top, and so is hardly a minimum.", "In r²SCAN the program warned that the band's barrier is doubtful.", "In r²SCAN no point of the path is higher than its start, which stands for the top."], "conventions": "The reaction energy is the end's less the start's. Each is this route's own local minimum, with the reactants or the products side by side, and their lowest form can lie well under it. Atoms keep their numbers in the clean stack, but for added ones and the site's own H, which follow those, and z runs across the layers. Each near atom is given in one periodic image, so a bond may cross the cell's edge. An IAO charge is an atom's charge in our DFT code's intrinsic atomic orbitals.", "bonds_in_HSE06": {"broken": ["Si191–Si202"], "formed": ["Si202–H281"]}, "barrier_eV": {"HSE06": 0.02, "HISS": 0.02, "LC-ωPBE": 0.03, "r²SCAN": 0.0, "r²SCAN+rVV10": 0.0, "RPBE": 0.0}, "reverse_barrier_eV": {"HSE06": 2.26, "HISS": 2.52, "LC-ωPBE": 2.47, "r²SCAN": 2.21, "r²SCAN+rVV10": 2.16, "RPBE": 1.7}, "reaction_energy_eV": {"HSE06": -2.24, "HISS": -2.5, "LC-ωPBE": -2.44, "r²SCAN": -2.21, "r²SCAN+rVV10": -2.16, "RPBE": -1.7}, "eV over the neutral site alone and a free H atom": {"start": {"HSE06": 0.04, "HISS": 0.03, "LC-ωPBE": 0.05, "r²SCAN": -0.08, "r²SCAN+rVV10": -0.16, "RPBE": 0.14}, "top": {"HSE06": 0.06, "HISS": 0.05, "LC-ωPBE": 0.07, "r²SCAN": -0.08, "r²SCAN+rVV10": -0.16, "RPBE": 0.14}, "end": {"HSE06": -2.2, "HISS": -2.47, "LC-ωPBE": -2.4, "r²SCAN": -2.28, "r²SCAN+rVV10": -2.32, "RPBE": -1.56}}, "agreement_of_the_functionals": {"spread_of_the_barrier": "0.03 eV, where HSE06's barrier is 0.02 eV", "all_give_the_reaction_energy_one_sign": true}, "paths": {"HSE06": {"distance_along_it_angstrom": [0.0, 0.85, 1.53, 2.23, 2.97, 3.6, 4.32], "uncorrected_energy_eV": [0.0, 0.02, -0.34, -1.51, -1.99, -2.17, -2.24], "lengths_angstrom": {"Si191–Si202": [2.51, 2.52, 2.6, 2.9, 3.16, 3.29, 3.4], "Si202–H281": [3.2, 2.61, 1.9, 1.49, 1.46, 1.45, 1.45]}}, "r²SCAN": {"distance_along_it_angstrom": [0.0, 0.87, 1.44, 2.09, 2.78, 3.5, 4.18], "uncorrected_energy_eV": [0.0, -0.07, -0.76, -1.61, -1.99, -2.16, -2.21], "lengths_angstrom": {"Si191–Si202": [2.51, 2.53, 2.65, 2.94, 3.16, 3.29, 3.38], "Si202–H281": [3.05, 2.29, 1.69, 1.48, 1.46, 1.46, 1.45]}}}, "hydrogen's_vibrations_in_r²SCAN": {"moving_atoms_with_all_others_held": ["H281"], "harmonic_modes_per_cm": {"start": [96, 199, 266], "top": [96, 199, 266], "end": [730, 948, 2315]}, "zero_point_energy_to_add_eV": {"barrier": {"H": 0.0, "D": 0.0}, "reverse_barrier": {"H": -0.213, "D": -0.15}, "reaction_energy": {"H": 0.213, "D": 0.15}}}, "rates": {"about": "Estimates as (kT/h) exp(−barrier/kT), with any zero-point term above, and with no entropy or tunnelling. They are for atoms that already lie as at that end, so the supply of a reactant isn't in them. A barrier under 0.15 eV has none, nor has a path with no top between its ends, or an end that is held or that lies over a dip. The isotope ratio is from the harmonic partition functions of the modes above. An error of 0.1 eV is a factor of 18 at 125 °C, and of 6 at 400 °C.", "reverse at 125 °C": {"log10_per_second": {"HSE06": -13.0, "HISS": -16.3, "LC-ωPBE": -15.7}, "spread_in_decades": 3.3}, "reverse at 400 °C": {"log10_per_second": {"HSE06": -2.2, "HISS": -4.1, "LC-ωPBE": -3.8}, "spread_in_decades": 1.9}}, "electrons_in_HSE06": {"gap of 4H-SiC, eV": 3.13, "start": {"iao_charges": {"H281": 0.01, "Si191": 1.42, "Si202": 1.35}, "hirshfeld_spins": {"H281": 0.84}}, "top": {"iao_charges": {"H281": 0.02, "Si191": 1.42, "Si202": 1.33}, "hirshfeld_spins": {"H281": 0.76}, "localised orbitals over the valence edge of 4H-SiC": [{"eV": -1.13, "spin": "up", "filling": 1.0, "largest_shares": {"H281": 0.12, "Si191": 0.1, "Si202": 0.08, "O226": 0.03}}, {"eV": 3.78, "spin": "down", "filling": 0.0, "largest_shares": {"H281": 0.26, "Si191": 0.05}}]}, "end": {"iao_charges": {"H281": -0.16, "Si191": 1.4, "Si202": 1.53}, "hirshfeld_spins": {"Si191": 0.63}, "localised orbitals over the valence edge of 4H-SiC": [{"eV": 0.59, "spin": "up", "filling": 1.0, "largest_shares": {"Si191": 0.53, "H281": 0.12, "O231": 0.09, "O252": 0.08}}, {"eV": 3.93, "spin": "down", "filling": 0.0, "largest_shares": {"Si191": 0.23, "H281": 0.05, "O231": 0.04}}]}}, "ends_in_HSE06": {"start": [{"atom": "H281", "bonds_angstrom": {}}, {"atom": "Si191", "bonds_angstrom": {"O259": 1.609, "O252": 1.639, "O231": 1.645, "Si202": 2.513}, "bond_angles_degrees": [100.1, 101.9, 103.6, 105.2, 109.9, 134.9]}, {"atom": "Si202", "bonds_angstrom": {"O226": 1.619, "O246": 1.643, "O273": 1.674, "Si191": 2.513}, "bond_angles_degrees": [74.7, 104.1, 105.6, 107.6, 115.5, 138.4]}], "end": [{"atom": "H281", "bonds_angstrom": {"Si202": 1.455}}, {"atom": "Si191", "bonds_angstrom": {"O259": 1.603, "O252": 1.613, "O231": 1.642}, "bond_angles_degrees": [101.9, 107.5, 111.8]}, {"atom": "Si202", "bonds_angstrom": {"H281": 1.455, "O226": 1.611, "O273": 1.636, "O246": 1.638}, "bond_angles_degrees": [104.2, 104.6, 109.8, 110.1, 113.4, 114.1]}]}, "near_atoms_in_HSE06_angstrom": {"start": {"H281": [0.83, 0.14, 0.01], "O273": [-0.46, 1.18, -2.23], "Si202": [-1.79, 1.48, -1.25], "O259": [-1.2, 1.19, 1.93], "O222": [-0.15, -2.67, -0.68], "Si191": [-2.55, 0.97, 1.09], "O226": [-1.39, 2.79, -0.38], "O272": [1.09, 0.59, 2.96], "O248": [-1.83, -1.17, -2.4], "Si208": [-1.58, -2.49, -1.47], "O260": [1.26, -1.71, -2.53], "Si198": [-0.15, 1.6, 3.05], "O231": [-3.15, -0.36, 1.85], "O253": [3.53, -0.95, 0.61], "O255": [-2.89, -2.4, -0.51], "O277": [3.33, 1.69, 1.13], "Si179": [-0.06, 1.26, -3.86], "O246": [-2.97, 1.93, -2.3], "Si192": [-0.89, 4.27, -0.74], "O252": [-3.63, 2.14, 1.45], "Si176": [-2.09, -0.97, -4.03], "O234": [-0.69, 4.34, -2.33], "Si203": [-4.59, -0.68, 2.48], "C154": [-1.26, 2.53, -4.56], "Si177": [-3.0, 2.06, -3.95], "O262": [5.5, 0.3, 1.69], "Si194": [-4.38, 3.36, 2.2]}, "top, those over 0.1 Å from the start": {"H281": [0.0, 0.0, 0.0]}, "end, those over 0.1 Å from the start": {"H281": [-1.82, 0.23, -0.63], "O273": [-0.19, 1.22, -2.37], "Si202": [-1.54, 1.39, -1.46], "O259": [-1.25, 1.25, 2.02], "Si191": [-2.8, 1.04, 1.67], "O226": [-1.34, 2.59, -0.41], "O248": [-1.71, -1.23, -2.49], "O231": [-3.21, -0.19, 2.67], "O253": [3.64, -0.89, 0.59], "Si179": [0.05, 1.25, -4.0], "O246": [-2.8, 1.86, -2.39], "Si192": [-0.97, 4.12, -0.74], "O252": [-3.68, 2.32, 2.1], "Si203": [-4.75, -0.58, 2.86], "Si177": [-2.93, 2.03, -4.02], "O262": [5.5, 0.4, 1.88], "Si194": [-4.57, 3.6, 2.47]}}, "other_routes_in_r²SCAN": ["Its start had the H atom bonded to the stack, and not free.", "Its start had the H atom bonded to the stack, and not free."], "run_times": ["r²SCAN relaxation in our DFT code (280 atoms): 35 s on 16 vCPUs (AMD EPYC).", "r²SCAN single point with a search for lower states in our DFT code, 4 runs (279 to 280 atoms): 129 to 253 s each on 16 vCPUs (AMD EPYC, Intel Xeon).", "sketches of the reaction's routes from a model of springs: 4 s on 2 vCPUs (AMD EPYC).", "searches for saddles and their ends with a learned potential, and not DFT (280 atoms): 21 s on one shared H100.", "r²SCAN single point in our DFT code, 3 runs (280 atoms): 74 to 176 s each on 16 vCPUs (AMD EPYC).", "r²SCAN relaxation of a reaction's end in our DFT code, 7 runs (279 to 280 atoms): 154 to 636 s each on 16 vCPUs (AMD EPYC, AMD EPYC 9755, Intel Xeon).", "r²SCAN elastic band in our DFT code (280 atoms): 1,710 s on 16 vCPUs (Intel Xeon).", "HSE06 relaxation in our DFT code (280 atoms): 266 s on 16 vCPUs (AMD EPYC).", "HSE06 single point with a search for lower states in our DFT code (280 atoms): 32 s on one H200.", "HSE06 relaxation of a reaction's end in our DFT code, 3 runs (279 to 280 atoms): 756 to 1,247 s each on 16 vCPUs (AMD EPYC, Intel Xeon).", "HSE06 elastic band in our DFT code (280 atoms): 12,058 s on 32 vCPUs (Intel Xeon).", "HSE06 single point with a search for lower states in our DFT code, 3 runs (280 atoms): 534 to 1,266 s each on 32 vCPUs (AMD EPYC, Intel Xeon).", "HSE06 single point with a search for lower states in our DFT code (279 atoms): 44 s on one H100.", "HISS single point with a search for lower states in our DFT code, 3 runs (280 atoms): 599 to 897 s each on 32 vCPUs (AMD EPYC, Intel Xeon).", "HISS single point with a search for lower states in our DFT code (280 atoms): 51 s on one H200.", "HISS single point with a search for lower states in our DFT code (279 atoms): 45 s on one H100.", "RPBE single point with a search for lower states in our DFT code, 4 runs (279 to 280 atoms): 58 to 471 s each on 16 vCPUs (AMD EPYC, Intel Xeon).", "r²SCAN+rVV10 single point with a search for lower states in our DFT code, 4 runs (279 to 280 atoms): 80 to 227 s each on 16 vCPUs (AMD EPYC, Intel Xeon).", "LC-ωPBE single point with a search for lower states in our DFT code, 3 runs (280 atoms): 2,495 to 2,976 s each on 32 vCPUs (Intel Xeon).", "LC-ωPBE single point with a search for lower states in our DFT code (280 atoms): 71 s on one H200.", "LC-ωPBE single point with a search for lower states in our DFT code (279 atoms): 64 s on one H100.", "r²SCAN displacements of hydrogen in our DFT code, 2 runs (280 atoms): 463 to 553 s each on 16 vCPUs (AMD EPYC, AMD EPYC 9755)."]}